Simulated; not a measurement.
{"formula": "SrLuCuS3", "space_group": "Cmcm", "property": "point defect", "of": {"defect": "Mn on Cu's site"}, "method": {"name": "HSE06 supercell at one k-point, with the atoms held where r²SCAN left them after a search in PBEsol, and corrected for its size", "program": "VASP 6.6.1, with our DFT code for the band gap and the permittivities, and pydefect 0.10.1 for the correction", "known_error": "Twelve levels of V to Ni in five semiconductors, none an oxide or halide, lay 0.2 eV too near the valence band on average and up to 0.75."}, "notes": ["Charges from +4 to −2 were calculated, in a supercell of 60 atoms whose images lie 10.0 Å apart. There, at one mean-value k-point, away from Γ, VASP relaxed 38 defect structures with PBEsol, and then, with r²SCAN, the best at each charge that the defect held. A relaxation stops, often at its first step in the second functional, once it is predicted to gain under 4 meV more in the first or 8 meV in the second, and that gain is counted. One that runs out of steps may have up to 50 meV left. The size correction (after Kumagai and Oba) uses a static permittivity of 11.7 to 17.7 by axis.", "Where Mn has a partly filled d or f shell, its levels are less sure, since its structures and spins come from semilocal functionals, and a hybrid too can misplace such a shell.", "Only the nearest neighbours are listed, so longer bonds may be left out.", "The remaining notes are on the crystal's structure and ground state.", "r²SCAN puts Cu's and Ag's filled d levels too high, so such a compound's gap is typically 0.6 to 1.1 eV too narrow, and can close."], "caution": "Some of these results are doubtful; see the notes after them.", "values": {"host_band_gap_eV": 2.27, "stable_charges": [1, 0], "transition_levels": [{"charges": "+1/0", "above_valence_band_eV": null, "below_conduction_band_eV": null}]}, "structure": {"cell": {"a": 3.889, "b": 12.977, "c": 10.01}, "sites": [["Sr", "4c", 0, 0.2518, 0.25], ["Lu", "4a", 0, 0, 0], ["Cu", "4c", 0, 0.5283, 0.25], ["S", "4c", 0, 0.9256, 0.25], ["S", "8f", 0, 0.3653, 0.5648]], "relaxed_in": "r²SCAN", "starting_structure": "a measured one from the Crystallography Open Database"}, "ground_state": {"method": "r²SCAN", "program": "our DFT code", "energy_above_hull_meV_per_atom": 0, "magnetic_order": "none"}, "notes_on_the_results": {"notes": ["VASP then ran HSE06 on six of the defect's structures and on the perfect cell, with the atoms held. Those are the states that were stable in r²SCAN or might become so, with any other spin that lay lowest in PBEsol but that neither of the two could hold, and the hybrid hasn't tested any other charge. The valence-band top is the perfect cell's highest level, moved by r²SCAN's step from its k-point to the true top, and the gap of 2.3 eV is HSE06's by our DFT code.", "A carrier is widely spread in the hybrid. In so small a cell its exchange with itself and the size correction then make its level too deep, so that isn't settled.", "As the Fermi level rises through the gap, the defect's charge goes from +1 to 0. (+1/0) isn't settled, and came out 2.26 eV above the valence-band top and 0.00 eV below the conduction-band bottom. No negative state was found to be stable in the gap.", "Counting from the valence-band top, the study from r²SCAN's energies, in the same gap, has (+1/0) at 2.15 eV.", "At a charge of +1, with five unpaired electrons and 95% of the atoms' spin on one Mn, it has 4 S at 2.35 to 2.38 Å, where Cu had 4 S at 2.31 to 2.36 Å. At a charge of 0, with four unpaired electrons and 90% of the atoms' spin on one Mn, it has 4 S at 2.34 to 2.40 Å, where Cu had 4 S at 2.31 to 2.36 Å.", "In HSE06 some of the charge is in a band at a charge of +3, +2, −1 and −2, so those are left out.", "At a charge of 0 a carrier has a wide orbital, which in so small a cell gains up to 0.10 eV too much by exchange with itself, so it may be bound that much less.", "The remaining notes are on the crystal's structure and ground state.", "An estimate puts this formula's other structure higher. It rests on a stored DFT result in our DFT code's r²SCAN+rVV10, shifted by a fit to the scale of our DFT code's r²SCAN. Only the shift depends on a structure that a learned potential relaxed."]}, "run_times": {"this_property": ["Our DFT code, r²SCAN single point (12 atoms, 48 k-points): 11 s on 4 vCPUs (Intel Xeon).", "Our DFT code, HSE06 single point (12 atoms, 48 k-points): 44 s on 16 vCPUs (AMD EPYC).", "Our DFT code, r²SCAN single point with band energies (12 atoms, 96 k-points, bands at 4 k-points): 18 s on 4 vCPUs (Intel Xeon).", "Our DFT code, r²SCAN DFPT Γ-point phonons, permittivity and Born charges with their ground state (12 atoms, 81 k-points, further k-points of its own for the field's response): 51 s on 16 vCPUs (AMD EPYC).", "pydefect, finite-size charge corrections, 46 runs: 2 to 4 s each on 4 vCPUs, summing to 1.9 min.", "Its runs, timed or not, include those on the perfect crystal, and the semilocal search for the defect's structures."]}}